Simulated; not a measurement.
{"formula": "Mn2P2S7", "space_group": "C2", "property": "refractive index and optical absorption", "method": {"name": "r²SCAN by independent particles, moved to HSE06's gap, without excitons, local fields, phonons or spin–orbit coupling", "program": "dft", "known_error": "We have no test on magnets, and in our tests on 54 other crystals with direct gaps over 1.2 eV, it missed the refractive index measured below the gap by 3% on average."}, "notes": ["In a magnet one shift for all transitions is crude, and those within an ion's own shell, which colour many such crystals, are missing.", "The onsets share the error of HSE06's gap. In our tests on eight chalcogenides of divalent manganese, HSE06 missed the measured gap by 0.3 eV on average, and was about 1 eV too narrow in the one oxide.", "The remaining notes are on the crystal's structure and ground state.", "r²SCAN can choose the wrong magnetic order, or give one to a crystal that really has none."], "caution": "The crystal's structure or ground state is in some doubt; see the notes after the results.", "values": {"refractive_index_at_long_wavelengths": 2.3, "electronic_permittivity": 5.29, "refractive_index_at_589_nm": 2.41, "refractive_index_at_589_nm_by_polarisation": {"at 37° from a": 2.39, "along b": 2.4, "at 20° from c": 2.45}, "birefringence_at_long_wavelengths": 0.062, "birefringence_at_589_nm": 0.062, "abbe_number": 15, "onset_of_direct_absorption_at_1_per_μm_eV": 3.24, "onset_above_band_gap_eV": 0.29, "onset_of_direct_absorption_at_10_per_μm_eV": 3.75, "direct_absorption_at_589_nm_per_μm": 0, "efficiency_of_an_ideal_solar_cell_0.5_μm_thick_by_direct_absorption_percent": 2.2}, "structure": {"cell": {"a": 10.71, "b": 5.809, "c": 8.414, "beta": 106.9}, "sites": [["Mn", "4c", 0.1974, 0, 0.6495], ["P", "4c", 0.0842, 0.97, 0.2063], ["S", "2a", 0, 0.1929, 0], ["S", "4c", 0.0414, 0.7604, 0.7294], ["S", "4c", 0.1407, 0.2232, 0.3898], ["S", "4c", 0.2306, 0.8027, 0.1524]], "relaxed_in": "r²SCAN", "starting_structure": "a calculated one from the Open Quantum Materials Database"}, "ground_state": {"method": "r²SCAN", "program": "dft", "energy_above_hull_meV_per_atom": 54, "magnetic_order": "antiferromagnetic"}, "notes_on_the_results": {"notes": ["Every transition is moved up by 1.00 eV, which makes the least direct gap 3.23 eV, as in HSE06. The band gap in HSE06 is 2.95 eV, and without phonons nothing is absorbed between the two.", "The transition across r²SCAN's least direct gap is weak: its Kane energy 2|p|²/m is 0.07 eV, as a mean over polarisations. That is summed over the 2 transitions within about 0.03 eV of the lowest. The first transition at that point whose mean Kane energy is 1 eV or more lies 2.10 eV higher.", "The polarisations' onsets lie close together: their spread, from where one reaches 1 per μm to where all do, is 0.07 eV.", "Up to 10 eV, the mean ε₂, smoothed by 0.1 eV, has peaks of 6.9 at 6.1 eV and 6.1 at 9.7 eV.", "Sunlight (AM1.5G) offers 2.1 mA/cm² above the band gap of 2.95 eV, of which a film 500 nm thick on a mirror, with no reflection at its front, absorbs 0.9 by direct transitions. With only the radiative loss of a perfect absorber with that gap, a film's efficiency would be 2.2%.", "The remaining notes are on the crystal's structure and ground state.", "Without a U, the gap in r²SCAN of a compound with moments on an open d shell can be several times too narrow."]}, "run_times": {"this_property": ["HSE06 single point with band energies (22 atoms, 16 k-points, bands at 3 k-points, spin-polarised): 48 s on 16 vCPUs (AMD EPYC).", "r²SCAN single point with independent-particle optics (22 atoms, 100 k-points, 195 bands, k·p interpolation between the k-points, spin-polarised): 2.2 min on 16 vCPUs (AMD EPYC).", "r²SCAN single point with independent-particle optics (22 atoms, 100 k-points, 1 k-point for the optics, 57 empty bands, spin-polarised): 92 s on 16 vCPUs (AMD EPYC).", "Together these used 73 vCPU-minutes."]}}